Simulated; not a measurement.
{"formula": "ZrTi2Fe", "space_group": "P4/mmm", "property": "Bader charges", "method": {"name": "r²SCAN, with Bader's analysis of the density", "program": "our DFT code", "known_error": "In our tests on over 100 crystals, our DFT code's and VASP's mean charges of an element differed by 0.01 e in the median, and by about 0.3 e at most, in perchlorates, where our DFT code's match a calculation with all the electrons."}, "notes": ["A Bader charge is not an oxidation state: in a salt it's usually smaller, and in an alloy it also counts how the atoms share the space.", "Our own script averages the atoms' charges, and gives any maximum of the density on a bond between two like atoms of a non-metal or metalloid to those atoms.", "Electrons between the atoms, as in an electride, count as an atom's unless the density has a maximum there.", "The remaining notes are on the crystal's structure and ground state.", "r²SCAN puts the magnetic metals Cr, Fe and Co too low in energy beside many of their compounds, so one that has been made can seem unstable, most of all where that element is among its competing phases.", "r²SCAN can give a metal moments that are too large, or that the real one lacks, and can choose the wrong order."], "values": {"mean_charges_e": {"Zr": -0.05, "Ti": 0.78, "Fe": -1.52}, "mean_basin_volumes_Å3": {"Zr": 21.9, "Ti": 13.2, "Fe": 18.8}}, "structure": {"cell": {"a": 3.062, "c": 7.152}, "sites": [["Zr", "1a", 0, 0, 0], ["Ti", "2h", 0.5, 0.5, 0.3016], ["Fe", "1b", 0, 0, 0.5]], "relaxed_in": "r²SCAN", "starting_structure": "a calculated one from the Alexandria database"}, "ground_state": {"method": "r²SCAN", "program": "our DFT code", "energy_above_hull_meV_per_atom": 75, "magnetic_order": "ferrimagnetic"}, "run_times": {"this_property": ["Our DFT code, r²SCAN single point with Bader charges (4 atoms, 3,600 k-points, spin-polarised): 90 s on 4 vCPUs (AMD EPYC)."]}}